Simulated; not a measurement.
{"formula": "Rb2SrUTe4", "space_group": "P2/m", "property": "magnetic ground state among collinear orders", "method": {"name": "r²SCAN+rVV10", "program": "dft", "known_error": "On compounds of Ce, Yb and the actinides in our tests, it told rightly whether a magnet has a net moment or is an antiferromagnet in 29 of 41, and gave moments to 30 of 43 that have no magnetic order. Its competing phases and elements may have used any of our builds. Put on one zero, their energies agreed within 0.13 meV per atom in nine of ten, but about one magnetic run in fifty ended in another state."}, "notes": ["The moments are spins alone, and a site's is that within a sphere whose radius is about 0.4 of its atom's shortest bond.", "A label such as Te1 counts that element's sites, in the structure's order.", "The values with spin–orbit coupling rest on a further run, with no atom moved and the spins started along c. All the others leave it out. A small change in an actinide's spin doesn't show that the coupling matters little.", "A partly filled 5f shell has several states in r²SCAN, and a calculation can end in one that is up to 0.1 eV per atom above the lowest, with another gap and another ranking of the magnetic orders.", "The moments on uranium are the spins alone, without the orbital moment, which opposes the spin and is usually as large or larger. The real moments on uranium, and their order, may be quite different, or they may vanish.", "With spin–orbit coupling a gap in r²SCAN+rVV10 is usually too narrow, so it needn't be nearer the real one than the gap without."], "caution": "Some of these results are doubtful; see the notes after them.", "structure": {"cell": {"a": 8.087, "b": 4.673, "c": 8.795, "beta": 107.55}, "sites": [["Rb", "1a", 0, 0, 0], ["Rb", "1e", 0.5, 0.5, 0], ["Sr", "1f", 0, 0.5, 0.5], ["U", "1g", 0.5, 0, 0.5], ["Te", "2m", 0.2598, 0, 0.7077], ["Te", "2n", 0.2817, 0.5, 0.2961]], "relaxed_in": "r²SCAN+rVV10", "starting_structure": "a calculated one from the Alexandria database"}, "values": {"magnetic_order": "ferromagnetic", "kind_of_order_is_decided_in_this_method": true, "net_moment_μB_per_formula_unit": 2.0, "magnetisation_T": 0.074, "site_moments_μB": {"U": 2.17, "Te1": -0.06, "Te2": -0.05}, "with_spin_orbit": {"sizes_of_spin_moments_μB": {"U": 2.08}, "net_spin_moment_μB_per_formula_unit": 1.93}, "without_it_on_the_same_k_points": {"sizes_of_spin_moments_μB": {"U": 2.17}, "net_spin_moment_μB_per_formula_unit": 2.0}, "list_of_orders": [{"order": "spins opposed in all of the U–U pairs at 4.67 Å, all at 8.08 Å and all at 8.80 Å", "energy_meV_per_magnetic_atom": -11.0}, {"order": "parallel spins", "energy_meV_per_magnetic_atom": 0}, {"order": "spins opposed in none of the U–U pairs at 4.67 Å, none at 8.08 Å and all at 8.80 Å", "energy_meV_per_magnetic_atom": 3.5}, {"order": "spins opposed in all of the U–U pairs at 4.67 Å, none at 8.08 Å and none at 8.80 Å", "energy_meV_per_magnetic_atom": 6.9}]}, "ground_state": {"method": "r²SCAN+rVV10", "program": "dft", "energy_above_hull_meV_per_atom": 1}, "notes_on_the_results": {"notes": ["By their coarse meshes of k-points, the list's energies can be several meV off.", "This is the lowest state found from nine collinear starts. The list's distances and energies, per U, are from rougher runs with fewer k-points, on the structure relaxed from parallel spins. With the two compared states relaxed and with the full k-points, the best other state lies 4.6 meV per U higher. The list leaves out further states, from +8.4 up. In the list, the state at 0 is a metal.", "In r²SCAN+rVV10, a gap as narrow as this crystal's is often half the real one, or less."]}}